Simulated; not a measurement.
{"formula": "FeAuF6", "space_group": "R-3", "property": "relaxed structure and formation energy", "method": {"name": "r²SCAN+U (U = 2.5 eV on Fe)", "program": "our DFT code", "known_error": "On oxides and halides with a U in our tests, it missed measured formation enthalpies by 0.03 eV per atom and volumes by 1% on average. Its competing phases and elements may have used any of our builds. Put on one zero, their energies agreed within 0.13 meV per atom in nine of ten, but about one magnetic run in fifty ended in another state."}, "notes": ["A learned potential took the relaxation's first steps, and DFT finished it. No distortion of lower symmetry was looked for, except any that an order of spins or orbitals brings, so the crystal may be unstable against one.", "The values with spin–orbit coupling rest on a further run, with no atom moved and the spins started along c. All the others leave it out. In our tests on six compounds, our DFT code and VASP differed by 0.01 eV per atom on average in the coupling's effect on the formation energy.", "The hull is built from a list of measured and predicted phases of these elements, in the same method. Most of those were relaxed by a learned potential and then loosely by DFT, which in a few left the potential's cell as it was.", "The energies of the metals with a U, and of O₂, F₂ and Cl₂, each have a shift that is fitted to measured formation enthalpies.", "In our tests on fluorides of Cr and Co, the method favoured the metal's higher valence by about 0.2 eV per metal atom, which bears on the energy above the hull.", "The formation energy is relative to Fe's fitted energy, fcc Au and F₂'s fitted energy.", "Our list of phases has no other structure of this formula, so none was compared.", "r²SCAN+U can choose the wrong magnetic order, or give one to a crystal that really has none."], "caution": "Some of these results are doubtful; see the notes after them.", "structure": {"cell": {"a": 5.136, "c": 14.135}, "sites": [["Fe", "3a", 0, 0, 0], ["Au", "3b", 0, 0, 0.5], ["F", "18f", 0.0168, 0.3735, 0.7457]], "relaxed_in": "r²SCAN+U (U = 2.5 eV on Fe)", "before_relaxation": {"source": "a calculated one, made by putting other elements into a structure from the Materials Project or the Crystallography Open Database and relaxing it with the learned potential PET-OMat", "space_group": "R-3", "cell": {"a": 5.246, "c": 14.185}, "sites": [["Fe", "3a", 0, 0, 0], ["Au", "3b", 0, 0, 0.5], ["F", "18f", 0.0171, 0.3755, 0.7457]]}}, "values": {"formation_energy_eV_per_atom": -1.815, "energy_above_hull_meV_per_atom": 88, "band_gap_eV": 1.3, "gap_is_direct": false, "least_direct_gap_eV": 2.19, "density_g_per_cm3": 5.66, "volume_Å3_per_atom": 13.45, "magnetic_order": "ferrimagnetic", "kind_of_order_is_decided_in_this_method": true, "net_moment_μB_per_formula_unit": 3.0, "formation_energy_with_spin_orbit_eV_per_atom": -1.826, "band_gap_with_spin_orbit_eV": 1.22, "dimensions_of_bonding": 3, "is_polar": false, "nearest_neighbours_Å": {"Fe–F": 1.93, "Au–F": 2.11}, "neighbours": {"Fe": "6 F at 1.93 Å [FeF₆ octahedron]", "Au": "6 F at 2.11 Å [AuF₆ octahedron]", "F": "1 Fe at 1.93 Å and 1 Au at 2.11 Å (Fe–F–Au 140°)"}, "shortest_distances_of_other_pairs_Å": {"Fe–Au": 3.79}, "lowest_mixture_of_other_formulas": [{"formula": "AuF3", "space_group": "P6_122", "share_of_atoms": 0.5, "formation_energy_eV_per_atom": -1.168, "structure_is_from": "the Materials Project"}, {"formula": "FeF3", "space_group": "R-3c", "share_of_atoms": 0.5, "formation_energy_eV_per_atom": -2.638, "structure_is_from": "the Materials Project"}], "energy_above_that_mixture_meV_per_atom": 88}, "notes_on_the_results": {"notes": ["Through its 6 F, Fe shares corners with 6 Au. Through its 6 F, Au shares corners with 6 Fe.", "Occupations of the d shells' natural orbitals, out of 1 for each spin, with U = 2.5 eV on Fe: Fe, majority 0.99 × 3, 0.98 × 2 and minority 0.21 × 2, 0.09 × 2, 0.08.", "The band gap runs from the top of the valence bands at the zone-boundary point k = (0.5, 0, 0.5) in the minority spin to the bottom of the conduction bands at a point near k = (0.02, 0.39, 0.93) in the other. The least direct gap within one spin lies at the zone-boundary point k = (0, 0.5, 1). Here k is in the reciprocal axes of the conventional cell.", "The crystal has moments on Au, which has no U, and in our tests on such compounds the gap in r²SCAN+U was typically a third of HSE06's."]}, "run_times": {"relaxation_and_ground_state": ["Our DFT code, r²SCAN+U single point, 9 runs: from 6 s (8 atoms, 200 k-points, light settings) to 23 s (8 atoms, 8×8×8 k-mesh, spin-polarised) on 4 vCPUs, summing to 2.1 min.", "Our DFT code, r²SCAN+U single point, 3 runs (16 atoms, 100 k-points, spin-polarised, light settings): 8 to 11 s each on 16 vCPUs (AMD EPYC), summing to 28 s.", "Our DFT code, r²SCAN+U search for the lowest filling of the orbitals (8 atoms, 25 k-points, spin-polarised, light settings): 8 s on 4 vCPUs (AMD EPYC).", "Our DFT code, r²SCAN+U relaxation (8 atoms, 196 k-points, spin-polarised, 7 steps): 10 s on 16 vCPUs (AMD EPYC).", "Our DFT code, r²SCAN+U relaxation (8 atoms, 98 k-points, spin-polarised, 7 steps): 18 s on 4 vCPUs (AMD EPYC).", "Our DFT code, r²SCAN+U single point (8 atoms, 98 k-points, spin-polarised): 14 s on 4 vCPUs (AMD EPYC).", "Our DFT code, r²SCAN+U single point with band energies, 2 runs (8 atoms, 432 k-points, spin-polarised): 9 s (bands at 91 k-points) and 10 s (bands at 44 k-points) on 16 vCPUs (AMD EPYC).", "Our DFT code, r²SCAN+U single point with band energies (8 atoms, 4×4×4 k-mesh, bands at 15 k-points, spin-polarised): 9 s on 4 vCPUs (AMD EPYC).", "Our DFT code, r²SCAN+U+SOC single point with band energies (8 atoms, 4×4×4 k-mesh, bands at 15 k-points): 15 s on 4 vCPUs (AMD EPYC).", "Together these used 28 vCPU-minutes."]}}